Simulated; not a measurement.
{"formula": "TiCr5P3", "space_group": "P2_1/m", "property": "relaxed structure and formation energy", "method": {"name": "r²SCAN", "program": "dft", "known_error": "On magnetic metals in our tests, it missed measured formation enthalpies by 0.08 eV per atom and volumes by 2% on average. Its competing phases and elements may have used any of our builds. Put on one zero, their energies agreed within 0.13 meV per atom in nine of ten, but about one magnetic run in fifty ended in another state."}, "notes": ["A learned potential took the relaxation's first steps, and DFT finished it. No distortion of lower symmetry was looked for, except any that an order of spins or orbitals brings, so the crystal may be unstable against one.", "The hull is built from a list of measured and predicted phases of these elements, in the same method. Most of those were relaxed by a learned potential and then loosely by DFT, which in a few left the potential's cell as it was.", "In our tests the cohesive energies of 22 transition metals missed by 0.4 eV per atom on average, and a compound carries its elements' errors in proportion.", "The states at the Fermi level are averaged over about 0.1 eV.", "A label such as Cr1 counts that element's sites, in the structure's order.", "Our list of phases has no other structure of this formula, so none was compared.", "r²SCAN puts the magnetic metals Cr, Fe and Co too low in energy beside many of their compounds, so one that has been made can seem unstable, most of all where that element is among its competing phases. In our tests, the formation energies of CoSb, Co₂P, Zr₂Co, HfCo₂, FeGe, FeSi and Cr₃Si lay about 0.1 to 0.2 eV per atom above measured ones, but those of Pt's alloys with Cr or Fe (CrPt₃, FePt, FePt₃ and Fe₃Pt) lay about as far below.", "r²SCAN can give a metal moments that are too large, or that the real one lacks, and can choose the wrong order.", "r²SCAN's large moments on Cr made several metals' volumes over 5% too large in our tests."], "values": {"formation_energy_eV_per_atom": -0.515, "energy_above_hull_meV_per_atom": 68, "cohesive_energy_eV_per_atom": 4.1, "band_gap_eV": 0.0, "states_at_fermi_level_per_eV_per_atom": 0.46, "unenhanced_sommerfeld_coefficient_mJ_per_K2_per_mol_of_atoms": 1.08, "density_g_per_cm3": 5.77, "volume_Å3_per_atom": 12.82, "magnetic_order": "antiferromagnetic", "kind_of_order_is_decided_in_this_method": true, "net_moment_μB_per_formula_unit": 0.0, "dimensions_of_bonding": 3, "is_polar": false, "nearest_neighbours_Å": {"Cr–P": 2.25, "Ti–P": 2.69}, "neighbours": {"Ti": "6 P (2 at 2.69, 2 at 2.72 and 2 at 2.73 Å) and 10 Cr at 3.01 to 3.24 Å [TiP₆ trigonal prism]", "Cr1": "4 P (1 at 2.25 and 3 at 2.30 Å), 5 Cr (3 at 2.63 and 2 at 2.79 Å) and 3 Ti (2 at 3.07 and 1 at 3.14 Å) [CrP₄ tetrahedron, angles 101 to 117°]", "Cr2": "4 P (3 at 2.37 and 1 at 2.38 Å), 7 Cr at 2.43 to 2.79 Å and 1 Ti at 3.01 Å [CrP₄ tetrahedron, angles 93 to 119°]", "Cr3 and Cr5": "4 P at 2.32 to 2.41 Å, 5 Cr at 2.42 to 2.84 Å and 3 Ti at 3.07 to 3.24 Å [CrP₄ tetrahedron, angles 96 to 119°]", "Cr4": "5 P (1 at 2.50, 2 at 2.51 and 2 at 2.56 Å) and 8 Cr at 2.72 to 2.84 Å", "P1 and P2": "7 Cr at 2.25 to 2.56 Å and 2 Ti at 2.69 to 2.73 Å", "P3": "7 Cr at 2.30 to 2.50 Å and 2 Ti at 2.72 Å"}, "shortest_distances_of_other_pairs_Å": {"Ti–Ti": 3.57}, "lowest_mixture_of_other_formulas": [{"formula": "Cr2P", "space_group": "P-62m", "share_of_atoms": 0.667, "formation_energy_eV_per_atom": -0.406, "structure_is_from": "the Materials Project"}, {"formula": "TiCrP", "space_group": "P-62m", "share_of_atoms": 0.333, "formation_energy_eV_per_atom": -0.939, "structure_is_from": "the Materials Project"}], "energy_above_that_mixture_meV_per_atom": 68}, "structure": {"cell": {"a": 7.024, "b": 3.57, "c": 9.335, "beta": 99.65}, "sites": [["Ti", "2e", 0.1969, 0.25, 0.2789], ["Cr", "2e", 0.0874, 0.25, 0.5916], ["Cr", "2e", 0.3715, 0.25, 0.0058], ["Cr", "2e", 0.4587, 0.25, 0.5771], ["Cr", "2e", 0.6809, 0.25, 0.2272], ["Cr", "2e", 0.8638, 0.25, -0.0075], ["P", "2e", 0.0831, 0.25, 0.8319], ["P", "2e", 0.5734, 0.25, 0.8246], ["P", "2e", 0.7631, 0.25, 0.4986]], "relaxed_in": "r²SCAN", "before_relaxation": {"source": "a guess, made by putting other elements into another crystal's structure, and relaxing or resizing it with learned potentials", "space_group": "P2_1/m", "cell": {"a": 6.795, "b": 3.616, "c": 9.442, "beta": 100.66}, "sites": [["Ti", "2e", 0.19, 0.25, 0.2727], ["Cr", "2e", 0.0925, 0.25, 0.5876], ["Cr", "2e", 0.362, 0.25, 0.0043], ["Cr", "2e", 0.4539, 0.25, 0.5916], ["Cr", "2e", 0.6836, 0.25, 0.2242], ["Cr", "2e", 0.8925, 0.25, 0.0008], ["P", "2e", 0.0844, 0.25, 0.8239], ["P", "2e", 0.5809, 0.25, 0.8343], ["P", "2e", 0.7498, 0.25, 0.5027]]}}, "notes_on_the_results": {"notes": ["Through its 6 P, Ti shares faces with 2 Ti, edges with 12 Cr, and corners with 18 Cr. Through their 4 P, Cr1, Cr3 and Cr5 each share edges with 3 Ti and 5 Cr, and corners with 2 Ti and 14 Cr (Cr–P–Cr 95 to 142°). Through its 4 P, Cr2 shares edges with 1 Ti and 7 Cr, and corners with 6 Ti and 10 Cr (Cr–P–Cr 95 to 134°). Through its 5 P, Cr4 shares edges with 2 Ti and 10 Cr, and corners with 6 Ti and 10 Cr (Cr–P–Cr 104 to 134°).", "The formation energy is relative to ω-Ti (lower in r²SCAN than its usual form), antiferromagnetic bcc Cr and black P (measured enthalpies usually start from red P or else from white P, which lies higher)."]}, "run_times": {"relaxation_and_ground_state": ["The learned potential PET-OMat, first guess at the structure, which DFT may not use (18 atoms): 10 s on 4 vCPUs (Intel Xeon).", "r²SCAN single point (18 atoms, 48 k-points, spin-polarised): 13 min on 4 vCPUs (Intel Xeon).", "r²SCAN single point, 5 runs (18 atoms, spin-polarised, light settings): from 90 s (210 k-points) to 13 min (168 k-points) on 16 vCPUs, summing to 29 min.", "r²SCAN relaxation, 10 runs (spin-polarised): from 39 s (36 atoms, 90 k-points, 9 steps) to 2.5 min (18 atoms, 140 k-points, 11 steps) on 16 vCPUs, summing to 16 min.", "r²SCAN single point, 89 runs: from 8 s (18 atoms, 210 k-points, light settings) to 1.8 min (18 atoms, 392 k-points, spin-polarised) on 16 vCPUs, summing to 58 min.", "r²SCAN single point with band energies (36 atoms, 196 k-points, bands at 152 k-points, spin-polarised): 2.0 min on 16 vCPUs (Intel Xeon).", "Together these used 29 vCPU-hours."]}}